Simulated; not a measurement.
{"formula": "MgMn2AuN", "space_group": "P4/mmm", "property": "magnetocrystalline anisotropy and orbital moments", "method": {"name": "r²SCAN with spin–orbit coupling, in the projected form, by second variation, summed by tetrahedra, without the spins' canting", "program": "dft", "known_error": "On 20 ferromagnetic metals in our tests, given their measured structures and orders, it had the measured easy direction for 16 and the anisotropy constant within a factor of two for 10, but another order can reverse its sign. r²SCAN has no unique form for spins that can tilt. On 60 random magnets with small cells, in the DFT code but with smearing, older PAW data and coarser k-meshes, the spin–orbit part in its multicollinear form, which we trust less, differed from the projected form's by a median of 21%, and had the other sign for 6."}, "notes": ["In the calculated order, spins are opposed in all of the Mn–Mn pairs at 2.84 Å and in none at 4.01 Å. The real crystal's pattern can be another.", "With so heavy an element, second variation can be a third off a self-consistent result.", "The anisotropy is for 0 K, and includes the dipolar energy. We haven't tested the orbital moments against measurements.", "The remaining notes are on the crystal's structure and ground state.", "r²SCAN can give a metal moments that are too large, or that the real one lacks, and can choose the wrong order.", "r²SCAN's large moments on Mn made several metals' volumes over 5% too large in our tests."], "structure": {"cell": {"a": 4.015, "c": 4.28}, "sites": [["Mg", "1a", 0, 0, 0], ["Mn", "2e", 0, 0.5, 0.5], ["Au", "1c", 0.5, 0.5, 0], ["N", "1b", 0, 0, 0.5]], "relaxed_in": "r²SCAN", "starting_structure": "a calculated one from the Alexandria database"}, "values": {"anisotropy_constant_MJ_per_m3": 3.28, "anisotropy_energy_meV_per_magnetic_atom": 0.71, "easy_axis": "c", "direction_is_clear_of_the_k_point_error": true, "orbital_moments_μB": {"spins along c": {"Mn": -0.002}, "spins along a": {"Mn": -0.006}}}, "ground_state": {"method": "r²SCAN", "program": "dft", "energy_above_hull_meV_per_atom": 29, "magnetic_order": "antiferromagnetic"}, "notes_on_the_results": {"notes": ["Spin–orbit coupling is added to the collinear state by second variation. In r²SCAN the spin moments within atomic spheres are Mn ±3.40 μB.", "The easy axis is c. Spins at right angles to it, along a, cost 0.71 meV per magnetic atom more, so K = 3.28 MJ/m³, to within about 0.47 from the k-points and how they are summed.", "In meV per magnetic atom, the energy along a less that along c is made of +0.61 from spin–orbit coupling in second variation with smearing, +0.02 from removing the smearing and +0.07 from the dipolar fields between the atoms (without a sample's shape). Half the change in each element's spin–orbit energy is Mg −0.01, Mn +0.12, Au +0.59, N +0.00. That splits what two elements cause together equally between them, and would add up to the first part if second order were exact.", "Orbital moments are means over a site's atoms, projected on orthogonalised (Löwdin) atomic orbitals, in second variation, and positive where parallel to the atom's spin.", "The dipolar part is summed over the spin density of the run without spin–orbit coupling. It leaves out each atom's field on itself, taking an atom to be all the points that lie nearest to it. With touching spheres as the atoms, it would be +0.08 meV per magnetic atom, in place of +0.07.", "In its projected form, r²SCAN sees the spin density only along the direction that is being tested, so a tilt of the spins away from that direction has no exchange field. Symmetry lets the spins cant when they lie along some of these directions. The projected form leaves out the energy of that canting, which can exceed the whole anisotropy, and reverse its sign.", "The finest k-mesh has 19,683 points. The directions' energies are summed on it by tetrahedra, which have no smearing but converge more slowly with the k-mesh. The density, the spin and orbital moments and the elements' shares have a Gaussian smearing of 0.1 eV. The PAW data and the cutoff, of 561 eV, are the defaults of the DFT code."]}, "run_times": {"this_property": ["r²SCAN single point (5 atoms, 9×9×9 k-mesh, spin-polarised): 25 s on 4 vCPUs (Intel Xeon).", "NumPy and SciPy, dipolar sum over the spin density: 3 s on 4 vCPUs (Intel Xeon).", "r²SCAN single point with force-theorem magnetic anisotropy, continued from the converged state, 2 runs (5 atoms, 9×9×9 k-mesh, spin-polarised): 3.4 min (18×18×18 k-mesh for the non-self-consistent bands) and 6.2 min (27×27×27 k-mesh for the non-self-consistent bands) on 4 vCPUs (Intel Xeon).", "Together these used 41 vCPU-minutes."]}}